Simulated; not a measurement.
{"formula": "UO2Br", "space_group": "Cmcm", "property": "lattice thermal conductivity", "of": {"temperature_K": 600}, "method": {"name": "the phonons' Boltzmann equation by relaxation times, with three-phonon and isotope scattering but none by spins, and wave-like tunnelling between branches, on forces from r²SCAN+rVV10", "program": "The DFT code and phono3py 4.13, with our own scripts for the force constants", "known_error": "In our tests near 300 K, some in PBEsol, crystals that were too anharmonic for this method or had imaginary modes came out at 0.3 to 4 times the measured value."}, "notes": ["An element's sites are numbered in the order in which the structure lists them.", "The vibrations are calculated without spin–orbit coupling, which can shift them with such heavy atoms.", "The remaining notes are on the crystal's structure and ground state.", "A partly filled 5f shell has several states in r²SCAN, and a calculation can end in one that is up to 0.1 eV per atom above the lowest, with another gap and another ranking of the magnetic orders.", "The ground state's moments on uranium are the spins alone, without the orbital moments that spin–orbit coupling brings. The real moments on uranium, and their order, may be quite different, or they may vanish.", "r²SCAN puts the filled 5f levels of uranium too high and the empty ones too low, so the real gap may be much wider than r²SCAN's, as it was by 1.5 to 2 eV in our tests of three dioxides.", "With spin–orbit coupling a gap in r²SCAN+rVV10 is usually too narrow, so it needn't be nearer the real one than the gap without.", "r²SCAN+rVV10 can choose the wrong magnetic order, or give one to a crystal that really has none."], "caution": "Some of these results are doubtful; see the notes after them.", "structure": {"cell": {"a": 4.114, "b": 20.158, "c": 4.001}, "sites": [["U", "4c", 0, 0.078, 0.25], ["O", "4c", 0, 0.5778, 0.25], ["O", "4c", 0, 0.9641, 0.25], ["Br", "4c", 0, 0.8143, 0.25]], "relaxed_in": "r²SCAN+rVV10", "starting_structure": "a measured one from the Crystallography Open Database"}, "values": {"conductivity_W_per_m_K": null}, "ground_state": {"method": "r²SCAN+rVV10", "program": "dft", "energy_above_hull_meV_per_atom": 0, "magnetic_order": "antiferromagnetic"}, "notes_on_the_results": {"notes": ["Those differ slightly, which adds to the error of any difference between the runs, and can by itself fail a check.", "The conductivity isn't settled, since the fitted force constants give imaginary phonons, among them one of 236i cm⁻¹ at Γ, moving the atoms mostly along c, with 81% of its kinetic energy on O (77% on O2) and 15% on U, so the crystal is probably unstable at 0 K in this method.", "With the imaginary modes simply left out, phono3py gives 1.7 W/(m K) at 600 K, as a mean over directions, with principal values from 0.57 to 2.5. That is by relaxation times and tunnelling, and without four-phonon scattering. It may be far off, and counts as no value. In our test in DFT, five real crystals with modes of up to 110i cm⁻¹ came out at 0.3 to 1.9 times their measured conductivities.", "The forces are those of the antiferromagnetic state that was calculated, at 0 K. Its spins then have less symmetry than the crystal, so the fit averages the force constants over their domains, and misses the harmonic forces by 7.7%. Heat that the spins carry is left out, and so is their scattering of phonons. That scattering would lower the lattice's part, above all where the spins are disordered. In our test at 300 K, MnF₂, MnO and MnTe, and NiO and Fe₂O₃ with a U, came out at 0.7 to 1.4 times their measured conductivities, but Cr₂O₃ at 3.4 times.", "Its harmonic spectrum, by frozen waves, leaves it unsettled whether any mode is imaginary.", "The remaining notes are on the crystal's structure and ground state.", "In its magnetic order, a distortion shifts atoms by up to 0.06 Å, which is averaged out in the structure that is given."]}, "run_times": {"this_property": ["Drawing of randomly displaced supercells: 1 s on 4 vCPUs (AMD EPYC).", "r²SCAN+rVV10 single point, 71 runs (spin-polarised): from 36 s (48 atoms, 6 k-points) to 5.8 min (80 atoms, 12 k-points) on 16 vCPUs (AMD EPYC), summing to 2.8 h.", "r²SCAN+rVV10 single point, with its SCF unconverged (80 atoms, 2×2×2 k-mesh, spin-polarised): 20 min on 16 vCPUs (AMD EPYC).", "r²SCAN+rVV10 single point (80 atoms, 2×2×2 k-mesh, spin-polarised): 65 min on 32 vCPUs (AMD EPYC).", "PBEsol+U single point, 4 runs (16 atoms, spin-polarised): from 24 s (18 k-points, light settings) to 97 s (32 k-points) on 4 vCPUs (AMD EPYC), summing to 3.6 min.", "PBEsol+U search for the lowest filling of the orbitals, 2 runs (16 atoms, 8 k-points, spin-polarised, light settings): 33 to 43 s each on 4 vCPUs (AMD EPYC).", "PBEsol+U relaxation, 2 runs (16 atoms, spin-polarised): 2.5 min (120 k-points, 2 steps) and 6.5 min (32 k-points, 24 steps) on 16 vCPUs (AMD EPYC).", "PBEsol+U single point with band energies, 3 runs (16 atoms, 120 k-points, spin-polarised): from 41 s (bands at 30 k-points) to 57 s (bands at 135 k-points) on 16 vCPUs (AMD EPYC), summing to 2.3 min.", "PBEsol+U DFPT permittivity and Born charges with their ground state (16 atoms, 50 k-points, 256-point k-mesh for the field's response in a reduced basis, spin-polarised): 4.8 min on 32 vCPUs (AMD EPYC).", "phono3py, harmonic phonons, after a fit of force constants to given forces (8 atoms, 1,350 q-points): 20 s on 16 vCPUs (AMD EPYC).", "phono3py, phonon Boltzmann transport by relaxation times with three-phonon scattering, after a fit of force constants to given forces (8 atoms, 1,350 q-points): 3.1 min on 16 vCPUs (AMD EPYC).", "Together these used 92 vCPU-hours."]}}